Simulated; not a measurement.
{"formula": "K2MnF5·H2O", "space_group": "P2_1/m", "property": "phonon spectrum", "method": {"name": "harmonic phonons by finite displacements in r²SCAN+U", "program": "The DFT code for the forces and phonopy 4.13 for the interpolation, with our own scripts for the force constants and sums", "known_error": "In our tests of r²SCAN on magnetic insulators, mostly with a U, the highest optical frequency at Γ, without any longitudinal shift, was typically 1% from the measured one and at worst 35% (17 crystals), and the entropy, which lacks the spins' part, up to 22% too low (4)."}, "notes": ["The force constants are from frozen waves at 8 distinct wavevectors, on a superlattice that is at least 11 Å across.", "The LO–TO splitting is from Born charges and ε∞ found by perturbation theory with PBEsol+U, on the crystal as relaxed in PBEsol+U, with a U of 3.9 eV on Mn, so the longitudinal modes and the highest frequency are less sure than the rest.", "The optical frequencies at Γ are without the shift of the longitudinal modes.", "The sums over the modes are given whether or not the crystal survives to each temperature, and leave out anharmonicity, thermal expansion and the spins' part.", "An instability between the calculated wavevectors could be missed, as could a weak one to a uniform strain.", "The Debye temperature is that of a Debye spectrum with the same mean frequency, and can lie far from the usual one, which rests on the sound waves.", "The dispersion's lines are in the reciprocal axes of the conventional cell, and run from Γ up to the wave that doubles the primitive cell. A point with * is interpolated, which is least sure for the lowest branches, and can make a real mode imaginary. At ζ = 0 the longitudinal modes have their shift for that direction.", "Wavevectors q are in the reciprocal axes of the conventional cell.", "The remaining notes are on the crystal's structure and ground state.", "In our tests on five chlorides and bromides, the gap in r²SCAN with a U was up to 1.5 eV too narrow. We have tested no fluoride, whose gap may be several eV too narrow.", "r²SCAN+U can choose the wrong magnetic order, or give one to a crystal that really has none."], "values": {"has_imaginary_modes": false, "highest_frequency_cm-1": 3619, "optical_frequencies_at_gamma_cm-1": [26, 52, 74, 78, 82, 84, 90, 91, 105, 106, 113, 117, 118, 132, 133, 135, 143, 146, 148, 154, 159, 166, 166, 175, 189, 202, 206, 206, 226, 236, 247, 249, 256, 265, 272, 272, 281, 283, 291, 294, 317, 352, 366, 402, 413, 528, 532, 538, 538, 558, 574, 580, 619, 689, 695, 740, 758, 1642, 1658, 3535, 3545, 3590, 3598], "highest_longitudinal_frequency_at_gamma_cm-1": 3619, "frequencies_at_zone_boundary_cm-1": {"q = (0, 1/2, 0)": [37, 37, 50, 50, 66, 66, 79, 79, 82, 82, 103, 103, 106, 106, 113, 113, 127, 127, 142, 142, 146, 146, 158, 158, 170, 170, 186, 186, 201, 201, 225, 225, 239, 239, 254, 254, 267, 267, 286, 286, 288, 288, 329, 329, 344, 344, 431, 431, 535, 535, 538, 538, 577, 577, 601, 601, 691, 691, 750, 750, 1650, 1650, 3539, 3539, 3606, 3606], "q = (0, 1/2, 1/2)": [37, 37, 52, 52, 63, 63, 73, 73, 78, 78, 110, 110, 118, 118, 129, 129, 131, 131, 138, 138, 144, 144, 154, 154, 162, 162, 180, 180, 200, 200, 227, 227, 242, 242, 261, 261, 271, 271, 280, 280, 291, 291, 319, 319, 337, 337, 416, 416, 535, 535, 542, 542, 571, 571, 618, 618, 693, 693, 751, 751, 1650, 1650, 3539, 3539, 3597, 3597], "q = (0, 0, 1/2)": [37, 47, 48, 51, 55, 60, 81, 83, 86, 95, 99, 106, 108, 108, 112, 119, 129, 130, 138, 139, 145, 148, 159, 166, 170, 171, 178, 184, 195, 205, 210, 225, 244, 250, 256, 259, 269, 275, 276, 278, 283, 288, 297, 323, 353, 362, 402, 410, 528, 529, 537, 551, 561, 570, 616, 629, 693, 698, 740, 758, 1642, 1659, 3535, 3550, 3591, 3595], "q = (1/2, 0, 0)": [37, 43, 48, 57, 77, 79, 79, 88, 89, 91, 99, 103, 103, 109, 115, 118, 122, 123, 137, 140, 145, 149, 159, 164, 164, 166, 181, 191, 201, 207, 208, 223, 245, 252, 255, 255, 271, 272, 273, 276, 286, 288, 301, 328, 356, 364, 402, 407, 528, 528, 538, 547, 561, 576, 618, 628, 701, 717, 740, 762, 1642, 1659, 3535, 3550, 3591, 3595], "q = (1/2, 0, 1/2)": [38, 54, 54, 61, 69, 72, 82, 91, 95, 95, 97, 102, 104, 108, 116, 116, 121, 123, 128, 137, 150, 151, 152, 166, 173, 176, 177, 188, 202, 206, 207, 231, 237, 254, 257, 262, 270, 273, 273, 278, 279, 285, 303, 327, 348, 402, 404, 408, 528, 534, 540, 545, 559, 579, 589, 618, 686, 726, 739, 765, 1640, 1660, 3538, 3540, 3591, 3594], "q = (1/2, 1/2, 0)": [40, 40, 59, 59, 68, 68, 85, 85, 92, 92, 98, 98, 108, 108, 115, 115, 127, 127, 138, 138, 152, 152, 160, 160, 167, 167, 178, 178, 198, 198, 227, 227, 241, 241, 256, 256, 270, 270, 280, 280, 296, 296, 320, 320, 345, 345, 410, 410, 534, 534, 539, 539, 576, 576, 618, 618, 703, 703, 755, 755, 1650, 1650, 3539, 3539, 3597, 3597], "q = (1/2, 1/2, 1/2)": [50, 50, 54, 54, 62, 62, 82, 82, 98, 98, 105, 105, 115, 115, 116, 116, 130, 130, 134, 134, 157, 157, 157, 157, 161, 161, 174, 174, 201, 201, 230, 230, 242, 242, 260, 260, 273, 273, 276, 276, 296, 296, 311, 311, 358, 358, 413, 413, 538, 538, 540, 540, 584, 584, 593, 593, 700, 700, 757, 757, 1650, 1650, 3538, 3538, 3594, 3594]}, "dispersion_cm-1": {"(ζ, 0, 0)": {"ζ = 0": [0, 0, 0, 26, 53, 74, 78, 84, 86, 90, 91, 105, 108, 113, 117, 119, 132, 133, 135, 145, 148, 154, 159, 166, 166, 174, 189, 189, 203, 206, 206, 226, 236, 247, 249, 256, 265, 272, 273, 281, 283, 291, 297, 317, 352, 368, 402, 413, 528, 532, 538, 554, 558, 574, 619, 625, 689, 709, 740, 758, 1644, 1658, 3535, 3554, 3590, 3598], "ζ = 1/4*": [23, 36, 37, 42, 62, 78, 81, 84, 90, 95, 97, 98, 107, 108, 115, 116, 122, 130, 134, 146, 147, 150, 160, 164, 167, 176, 178, 190, 202, 205, 209, 224, 241, 249, 254, 255, 267, 272, 272, 278, 285, 289, 299, 322, 357, 364, 402, 409, 528, 530, 538, 551, 559, 575, 621, 624, 696, 713, 740, 760, 1643, 1659, 3535, 3552, 3591, 3596], "ζ = 1/2": [37, 43, 48, 57, 77, 79, 79, 88, 89, 91, 99, 103, 103, 109, 115, 118, 122, 123, 137, 140, 145, 149, 159, 164, 164, 166, 181, 191, 201, 207, 208, 223, 245, 252, 255, 255, 271, 272, 273, 276, 286, 288, 301, 328, 356, 364, 402, 407, 528, 528, 538, 547, 561, 576, 618, 628, 701, 717, 740, 762, 1642, 1659, 3535, 3550, 3591, 3595]}, "(0, ζ, 0)": {"ζ = 0": [0, 0, 0, 26, 53, 74, 78, 82, 84, 90, 93, 105, 105, 113, 117, 119, 132, 133, 143, 145, 148, 154, 154, 159, 166, 167, 175, 189, 202, 206, 206, 226, 236, 247, 249, 257, 265, 272, 280, 281, 291, 294, 317, 327, 352, 366, 413, 448, 528, 532, 538, 538, 572, 580, 586, 619, 689, 695, 740, 759, 1642, 1658, 3535, 3545, 3598, 3619], "ζ = 1/4*": [20, 26, 38, 50, 52, 71, 77, 82, 82, 85, 92, 100, 105, 110, 116, 121, 134, 137, 139, 144, 146, 150, 154, 160, 163, 173, 173, 192, 203, 204, 210, 229, 241, 242, 246, 260, 264, 271, 282, 283, 289, 292, 321, 328, 348, 356, 419, 442, 532, 533, 537, 539, 574, 579, 589, 614, 690, 693, 743, 756, 1644, 1656, 3536, 3543, 3600, 3615], "ζ = 1/2": [37, 37, 50, 50, 66, 66, 79, 79, 82, 82, 103, 103, 106, 106, 113, 113, 127, 127, 142, 142, 146, 146, 158, 158, 170, 170, 186, 186, 201, 201, 225, 225, 239, 239, 254, 254, 267, 267, 286, 286, 288, 288, 329, 329, 344, 344, 431, 431, 535, 535, 538, 538, 577, 577, 601, 601, 691, 691, 750, 750, 1650, 1650, 3539, 3539, 3606, 3606]}, "(0, 0, ζ)": {"ζ = 0": [0, 0, 0, 26, 53, 74, 78, 82, 84, 90, 91, 105, 113, 117, 119, 129, 132, 133, 135, 143, 148, 154, 157, 159, 166, 168, 188, 189, 203, 206, 210, 226, 236, 247, 249, 256, 265, 272, 273, 281, 283, 291, 296, 317, 352, 366, 402, 413, 528, 532, 538, 555, 558, 574, 615, 619, 689, 704, 740, 758, 1644, 1658, 3535, 3556, 3590, 3598], "ζ = 1/4*": [22, 28, 36, 44, 58, 65, 76, 81, 87, 92, 92, 108, 110, 111, 116, 130, 130, 132, 138, 139, 142, 153, 158, 161, 168, 172, 181, 187, 201, 205, 208, 225, 240, 249, 254, 256, 269, 270, 275, 279, 283, 289, 297, 320, 357, 360, 402, 411, 528, 530, 538, 553, 560, 572, 616, 624, 691, 702, 740, 758, 1643, 1659, 3535, 3553, 3591, 3597], "ζ = 1/2": [37, 47, 48, 51, 55, 60, 81, 83, 86, 95, 99, 106, 108, 108, 112, 119, 129, 130, 138, 139, 145, 148, 159, 166, 170, 171, 178, 184, 195, 205, 210, 225, 244, 250, 256, 259, 269, 275, 276, 278, 283, 288, 297, 323, 353, 362, 402, 410, 528, 529, 537, 551, 561, 570, 616, 629, 693, 698, 740, 758, 1642, 1659, 3535, 3550, 3591, 3595]}}, "density_of_states": {"bin_width_cm-1": 200, "percent_of_modes": [43, 27, 13, 9, 0, 0, 0, 0, 3, 0, 0, 0, 0, 0, 0, 0, 0, 6, 0]}, "mean_frequency_cm-1": 513, "mean_frequency_by_element_cm-1": {"K": 121, "Mn": 307, "O": 345, "H": 1714, "F": 264}, "debye_temperature_of_the_mean_frequency_K": 983, "widest_gap_cm-1": 1874, "branch_groups": [{"branches": 48, "range_cm-1": [0, 448], "kinetic_energy_percent": {"F": 54, "K": 25, "O": 11}}, {"branches": 8, "range_cm-1": [526, 631], "kinetic_energy_percent": {"F": 52, "H": 26, "Mn": 22}}, {"branches": 2, "range_cm-1": [686, 726], "kinetic_energy_percent": {"H": 91}}, {"branches": 2, "range_cm-1": [739, 765], "kinetic_energy_percent": {"H": 97}}, {"branches": 2, "range_cm-1": [1640, 1660], "kinetic_energy_percent": {"H": 93}}, {"branches": 2, "range_cm-1": [3534, 3563], "kinetic_energy_percent": {"H": 96}}, {"branches": 2, "range_cm-1": [3590, 3619], "kinetic_energy_percent": {"H": 92}}], "zero_point_energy_meV_per_atom": 95.3, "vibrational_free_energy_meV_per_atom": {"50 K": 95, "100 K": 92, "200 K": 78, "298 K": 56, "600 K": -47, "1000 K": -236}, "vibrational_entropy_J_per_K_mol_atoms": {"50 K": 2.9, "100 K": 8.4, "200 K": 17.9, "298 K": 25.1, "600 K": 39.5, "1000 K": 50.9}, "isochoric_heat_capacity_J_per_K_mol_atoms": {"50 K": 5.2, "100 K": 10.8, "200 K": 16.5, "298 K": 19.0, "600 K": 21.8, "1000 K": 23.0}, "isochoric_specific_heat_at_298_K_J_per_g_K": 0.851, "mean_on_site_force_constant_N_per_m": {"K": 40, "Mn": 430, "O": 558, "H": 276, "F": 105}, "rms_displacement_along_one_axis_at_298_K_Å": {"K": 0.159, "Mn": 0.116, "O": 0.18, "H": 0.201, "F": 0.174}, "rms_displacement_along_one_axis_at_0_K_Å": {"K": 0.066, "Mn": 0.045, "O": 0.084, "H": 0.143, "F": 0.075}, "rms_displacement_by_axis_at_298_K_Å": {"K": {"a": 0.151, "b": 0.146, "c": 0.179}, "Mn": {"a": 0.122, "b": 0.091, "c": 0.132}, "O": {"a": 0.187, "b": 0.154, "c": 0.201}, "H": {"a": 0.206, "b": 0.181, "c": 0.215}, "F": {"a": 0.17, "b": 0.153, "c": 0.196}}}, "structure": {"cell": {"a": 5.87, "b": 8.254, "c": 6.102, "beta": 96.93}, "sites": [["K", "2e", 0.0853, 0.25, 0.5269], ["K", "2e", 0.4993, 0.25, 0.1023], ["Mn", "2a", 0, 0, 0], ["O", "2e", 0.5661, 0.25, 0.5533], ["H", "4f", 0.3663, 0.6551, 0.3691], ["F", "2e", 0.946, 0.25, 1.0171], ["F", "4f", 0.2016, 0.0112, 0.2639], ["F", "4f", 0.2436, 0.0329, 0.8394]], "relaxed_in": "r²SCAN+U (U = 1.7 eV on Mn)", "starting_structure": "a measured one from the Crystallography Open Database"}, "ground_state": {"method": "r²SCAN+U", "program": "dft", "energy_above_hull_meV_per_atom": 0, "magnetic_order": "antiferromagnetic"}, "notes_on_the_results": {"notes": ["The zone's boundary is listed only where a wave doubles the cell. The softest mode there has 48% of its kinetic energy on F, 33% on K and 12% on Mn, and moves the atoms mostly along c. F moves furthest.", "The forces are those of its calculated antiferromagnetic order at 0 K."]}, "run_times": {"this_property": ["r²SCAN+U single point, 172 runs (spin-polarised): from 16 s (22 atoms, 96 k-points) to 89 s (44 atoms, 48 k-points) on 16 vCPUs (AMD EPYC), summing to 2.5 h.", "PBEsol+U single point, 4 runs (22 atoms, spin-polarised): from 11 s (20 k-points, light settings) to 20 s (36 k-points) on 4 vCPUs (AMD EPYC), summing to 62 s.", "PBEsol+U single point (22 atoms, 126 k-points, spin-polarised): 20 s on 16 vCPUs (AMD EPYC).", "PBEsol+U search for the lowest filling of the orbitals, 2 runs (22 atoms, 8 k-points, spin-polarised, light settings): 11 s each on 4 vCPUs (AMD EPYC).", "PBEsol+U relaxation (22 atoms, 36 k-points, spin-polarised, 11 steps): 29 s on 16 vCPUs (AMD EPYC).", "PBEsol+U single point with band energies, 3 runs (22 atoms, 126 k-points, spin-polarised): from 21 s (bands at 54 k-points) to 33 s (bands at 133 k-points) on 16 vCPUs (AMD EPYC), summing to 76 s.", "PBEsol+U DFPT permittivity and Born charges with their ground state (22 atoms, 60 k-points, further k-points of its own for the field's response, spin-polarised): 55 s on 16 vCPUs (AMD EPYC).", "phonopy, phonon spectrum and thermal properties from given force constants (22 atoms): 7 s on 4 vCPUs (AMD EPYC).", "phonopy, phonon density of states from given force constants (22 atoms): 4 s on 4 vCPUs (AMD EPYC).", "phonopy, phonon dispersion from given force constants (22 atoms): 2 s on 4 vCPUs (AMD EPYC).", "Together these used 41 vCPU-hours."]}}